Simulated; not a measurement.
{"formula": "MnCu2Au2", "space_group": "C2/m", "property": "magnetic ground state among collinear orders", "method": {"name": "r²SCAN", "program": "dft", "known_error": "On metals of V to Ni other than oxides and halides in our tests, it told rightly whether a magnet has a net moment or is an antiferromagnet in 82 of 96, made strong magnets' net moments 14% too large on average, and gave moments to 13 of 22 that have no magnetic order. Its competing phases and elements may have used any of our builds. Put on one zero, their energies agreed within 0.13 meV per atom in nine of ten, but about one magnetic run in fifty ended in another state."}, "notes": ["The moments are spins alone, and a site's is that within a sphere whose radius is about 0.4 of its atom's shortest bond.", "The values with spin–orbit coupling rest on a further run, with no atom moved and the spins started along c. All the others leave it out.", "Moments that are too large can reverse the polarisation's sign, as they do in iron.", "In our tests r²SCAN made most magnetic metals' net moments too large, a few by over half. A weak moment can be several times too large, and even a large one may not be real."], "caution": "Some of these results are doubtful; see the notes after them.", "values": {"magnetic_order": "ferromagnetic", "kind_of_order_is_decided_in_this_method": true, "net_moment_μB_per_formula_unit": 4.24, "magnetisation_T": 0.67, "site_moments_μB": {"Mn": 4.09, "Au": 0.05}, "spin_polarisation_at_fermi_level_percent": -8, "with_spin_orbit": {"sizes_of_spin_moments_μB": {"Mn": 4.09}, "net_spin_moment_μB_per_formula_unit": 4.25}, "without_it_on_the_same_k_points": {"sizes_of_spin_moments_μB": {"Mn": 4.1}, "net_spin_moment_μB_per_formula_unit": 4.28}, "list_of_orders": [{"order": "parallel spins", "energy_meV_per_magnetic_atom": 0}, {"order": "spins opposed in none of the Mn–Mn pairs at 3.86 Å, half at 4.73 Å, none at 4.79 Å and half at 6.14 Å", "energy_meV_per_magnetic_atom": 29}, {"order": "spins opposed in none of the Mn–Mn pairs at 3.86 Å, all at 4.73 Å, none at 4.79 Å and all at 6.14 Å", "energy_meV_per_magnetic_atom": 66}, {"order": "spins opposed in none of the Mn–Mn pairs at 3.86 Å, none at 4.73 Å, all at 4.79 Å and all at 6.14 Å", "energy_meV_per_magnetic_atom": 77}, {"order": "spins opposed in all of the Mn–Mn pairs at 3.86 Å, half at 4.73 Å, half at 4.79 Å and all at 6.14 Å", "energy_meV_per_magnetic_atom": 79}]}, "structure": {"cell": {"a": 8.663, "b": 3.85, "c": 6.163, "beta": 134.56}, "sites": [["Mn", "2a", 0, 0, 0], ["Cu", "4i", 0.1972, 0, 0.5929], ["Au", "4i", 0.4117, 0, 0.2053]], "relaxed_in": "r²SCAN", "starting_structure": "a calculated one from the Alexandria database"}, "ground_state": {"method": "r²SCAN", "program": "dft", "energy_above_hull_meV_per_atom": 35}, "notes_on_the_results": {"notes": ["By their coarse meshes of k-points, the list's energies can be several meV off.", "The polarisation is averaged over about 0.1 eV, and is negative since it favours the minority spin.", "This is the lowest state found from eight collinear starts. The list's distances and energies, per Mn, are from rougher runs with fewer k-points, on the structure relaxed from parallel spins. With the two compared states relaxed and with the full k-points, the best other state of short period (spins opposed in none of the pairs at 3.86 Å, all at 4.73 Å, none at 4.79 Å and all at 6.14 Å) lies 69 meV per Mn higher. An order that turns over less often, as with two layers up and two down, or unevenly, as with one spin in four, lies closer to parallel spins, at +31 meV per Mn with the full k-points, but isn't counted as the best other state. The list leaves out further states, from +81 up."]}}